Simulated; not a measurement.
{"material": "amorphous SiO₂/largely crystalline HfO₂ with an oxide layer of Gd, at 3.6×10¹⁴ cations/cm²", "family": "thinner and thicker dipole layers between amorphous silica and largely crystalline hafnia", "design": {"dopant": "Gd", "codopant": null, "share": 50, "cations": 4}, "added_cations_1e14_per_cm2": {"Gd": 3.63}, "method": "Learned potentials made this structure. NEP89 quenched the two films, and PET-MAD relaxed them, and then, with every mass set to 25 u, melted the middle of the stack at 5000 K, held it at 3200 K for 4.5 ps, cooled it to 1400 K in 9 ps and then to 100 K, and relaxed it. r²SCAN in VASP at 420 eV (PAW, Γ point, dipole correction) then relaxed it for up to 12 steps, towards 0.12 eV/Å. Atoms tagged 0 stayed where the potentials put them, and those tagged 2 moved as one body. A threshold shift is the vacuum step of a blank, which is the same stack with a layer of HfO₂, less this stack's. The learned potential is poor for open 4f shells, so it melted Y in place of Gd, and only the DFT relaxation tells the two apart. There Gd is trivalent, with its 4f electrons held in the core, so their levels are left out of the gap. Our DFT code has no PAW file of Eu, Gd or Yb with 4f in the core, so VASP calculated these cells. The undoped ones are our DFT code's. The blank's layer has as many cations as this one. What HSE06 adds to the blank is taken from a blank with eight. No cell was tested for whether bonds still join the silica to the hafnia.", "check_against_measurements": "At this dose the method failed its check. With La, Al and Y, mean shifts from the blank were 0.165 V off, where predicting no shift gives 0.166, though the three came out in the measured order. From the stack with no layer, which wasn't the check's zero, they were 0.05 V off. The measured values were interpolated or scaled from other doses, and the other elements and quantities are unchecked at this one. Measured with Gd alone, in other stacks: about −0.35 V from a cap of unknown dose, though +0.11 V without the gate's silicon overlayer (Caraveo-Frescas et al., Applied Physics Letters, 2012).", "limits": "There is no silicon channel, gate metal or fixed charge, and the layer was put at the interface by hand. The potentials have no explicit long-range electrostatics. PET-MAD's energies favour large dipoles more than r²SCAN's do, so it probably exaggerates differences between layers. The slab's free faces can set its gap. The melt's height is fixed by an assumed volume for each oxide, which the added thickness mostly repeats.", "note": "This is one small glass. Its step scatters from glass to glass by 0.6 to 1.2 V, depending on the layer, so only the mean of many is a prediction. A state's shares are of its weight inside VASP's PAW spheres, and another division would give other shares.", "zero_of_the_shifts": "The blank only adds HfO₂ to HfO₂, which should shift nothing, yet its vacuum step lies 0.21 ± 0.05 V from that of the stack with no layer, for an unknown cause. So the zero of these shifts is unsure by about that much, and those from the blank were mostly more negative than the measured ones.", "threshold_shift_of_all_cells_V": {"mean": -0.266, "standard_error": 0.08, "cells": 127, "mean_from_the_stack_with_no_layer": -0.051}, "r2SCAN": {"vacuum_step_hafnia_less_silica_eV": -1.597, "slab_gap_eV": 3.886, "highest_filled_state_shares": {"O": 0.93, "Si": 0.0, "Hf": 0.04, "Gd": 0.03}, "lowest_empty_state_shares": {"O": 0.14, "Si": 0.0, "Hf": 0.86, "Gd": 0.0}, "threshold_shift_V": 0.514, "largest_force_left_eV_per_angstrom": 0.122, "dopants": {"Gd": {"effective_coordination_number": 4.99, "oxygen_bond_angstrom": 2.294, "share_of_its_oxygens_on_Si": 0.38, "share_of_its_oxygens_on_Hf": 0.56}}, "Si_O_Si_bridges": 44, "oxygens_on_one_Si": 8, "O_O_bonds": 0}, "structure_from_the_learned_potentials": {"cell_angstrom": [10.5, 10.5, 28.0], "elements": "O O Si Si Si Si O Si O O O Si O O O O O O O O Si Si Si Si O O O O O O O Si O O O O O O Si O Si O O O Si Si Si Si O O Si Si Si O O O Si O O O O O O Si Si Si O O O O O O Hf O O O Hf O Hf O O Hf Hf O Hf O O O O Hf O Hf Hf O O O O O O O O O O O O O O O O Hf O O Hf Hf O Hf O O O O Hf Hf Hf O Hf Hf Hf Hf O O O O O O Hf O O O O Hf Hf O O Hf O Gd Gd O O O O O Gd Gd", "tags": "0100001111100111010100100100001000100110110110111110111110110001001100001121112222212221222111221122212121111112122221121212122112112221121121211111111111", "positions_angstrom": [[1.488, 1.186, 6.976], [4.186, 1.498, 10.104], [5.208, 3.607, 6.32], [2.001, 6.512, 8.541], [0.108, 1.765, 7.671], [2.524, 10.424, 6.75], [8.654, 2.721, 11.069], [6.293, 8.823, 12.182], [5.198, 1.966, 12.815], [0.187, 1.544, 12.077], [7.39, 9.472, 13.128], [10.142, 4.735, 7.971], [2.964, 9.984, 8.269], [8.89, 7.934, 10.633], [4.072, 9.506, 10.317], [6.264, 7.204, 12.309], [0.076, 7.246, 5.177], [7.604, 0.518, 17.141], [6.92, 10.474, 6.189], [4.831, 9.289, 12.713], [5.449, 0.636, 6.523], [6.545, 5.991, 6.462], [3.48, 6.65, 15.523], [3.738, 6.014, 6.185], [5.057, 3.62, 7.937], [6.722, 4.021, 10.03], [7.717, 6.801, 5.706], [5.443, 2.107, 5.844], [2.614, 6.814, 5.353], [1.752, 9.341, 5.819], [2.318, 7.224, 9.907], [5.653, 4.68, 9.0], [9.348, 0.839, 7.162], [1.266, 7.563, 7.545], [6.987, 5.526, 14.293], [9.539, 5.99, 7.15], [3.376, 6.123, 7.77], [2.331, 8.503, 12.128], [8.28, 4.167, 10.422], [9.103, 8.836, 6.292], [3.509, 9.582, 11.838], [0.086, 1.766, 9.317], [10.342, 3.314, 7.19], [8.993, 0.101, 10.523], [3.974, 4.788, 11.556], [9.23, 7.217, 6.106], [4.002, 1.853, 11.699], [5.784, 6.167, 13.448], [4.485, 5.13, 10.048], [9.098, 4.426, 9.107], [9.799, 1.498, 10.765], [4.172, 0.146, 9.148], [1.955, 7.062, 11.464], [5.237, 4.842, 12.615], [8.538, 5.372, 11.468], [0.433, 6.595, 11.559], [9.328, 6.82, 11.792], [7.96, 9.428, 8.386], [3.298, 3.326, 11.661], [6.675, 9.256, 10.661], [6.523, 4.466, 5.894], [3.907, 4.44, 5.758], [3.986, 0.092, 6.003], [8.174, 9.295, 10.025], [1.427, 7.761, 5.928], [8.323, 10.082, 6.96], [0.417, 5.254, 16.883], [2.924, 5.906, 12.048], [5.176, 6.732, 5.995], [1.083, 5.178, 8.581], [6.45, 5.825, 8.113], [5.37, 0.556, 8.142], [5.728, 4.369, 16.947], [1.907, 7.814, 18.493], [7.492, 4.236, 21.001], [9.35, 4.061, 14.183], [5.726, 9.897, 17.43], [3.828, 0.554, 17.043], [7.492, 8.016, 22.38], [0.497, 6.77, 20.798], [3.992, 4.241, 21.01], [5.743, 5.352, 21.284], [3.99, 8.019, 22.386], [9.208, 5.489, 19.252], [5.742, 0.108, 21.292], [0.492, 4.24, 21.01], [9.242, 1.47, 22.772], [0.523, 10.217, 17.316], [2.241, 1.475, 22.78], [3.992, 2.771, 22.404], [5.742, 1.472, 22.77], [0.485, 6.25, 18.568], [7.641, 6.61, 18.611], [2.342, 5.447, 19.148], [2.242, 9.168, 22.817], [2.242, 3.92, 22.823], [6.03, 3.173, 15.376], [9.248, 2.766, 18.645], [9.238, 3.916, 22.822], [0.495, 9.494, 21.0], [3.984, 1.522, 20.817], [8.407, 1.579, 14.18], [2.24, 6.725, 22.763], [7.129, 8.495, 17.957], [7.49, 1.518, 20.815], [5.711, 5.806, 19.075], [2.284, 2.647, 14.791], [4.316, 8.654, 18.168], [5.716, 10.404, 15.448], [3.836, 6.782, 18.731], [3.894, 3.264, 16.943], [3.98, 6.77, 20.799], [7.603, 1.798, 18.762], [0.494, 8.018, 22.385], [5.744, 9.164, 22.812], [2.242, 0.114, 21.298], [7.492, 9.49, 20.994], [9.526, 7.575, 17.946], [2.498, 5.417, 15.29], [3.99, 9.495, 21.0], [7.62, 10.42, 14.782], [0.492, 2.771, 22.404], [3.801, 1.867, 18.627], [9.243, 6.72, 22.752], [9.099, 9.461, 17.526], [9.242, 5.351, 21.284], [2.242, 5.358, 21.289], [2.406, 9.419, 17.457], [5.68, 0.505, 19.106], [5.745, 3.917, 22.823], [7.454, 5.506, 16.968], [2.358, 0.34, 19.119], [5.74, 6.723, 22.75], [0.494, 1.522, 20.817], [7.492, 2.769, 22.4], [8.901, 9.191, 15.599], [9.199, 0.243, 19.175], [9.241, 9.161, 22.81], [5.994, 3.006, 18.396], [0.381, 1.618, 18.415], [9.244, 0.108, 21.293], [3.053, 0.604, 12.248], [7.49, 6.764, 20.796], [1.896, 3.778, 16.452], [0.396, 2.349, 16.514], [7.266, 3.376, 13.539], [4.313, 1.794, 14.997], [4.384, 6.073, 16.857], [2.015, 2.83, 18.486], [2.863, 8.111, 15.909], [4.626, 6.804, 14.373], [9.167, 7.101, 13.346], [0.069, 2.279, 14.127], [9.065, 5.919, 15.126]]}, "structure_after_r2SCAN": {"cell_angstrom": [10.5, 10.5, 28.0], "elements": "O O Si Si Si Si O Si O O O Si O O O O O O O O Si Si Si Si O O O O O O O Si O O O O O O Si O Si O O O Si Si Si Si O O Si Si Si O O O Si O O O O O O Si Si Si O O O O O O Hf O O O Hf O Hf O O Hf Hf O Hf O O O O Hf O Hf Hf O O O O O O O O O O O O O O O O Hf O O Hf Hf O Hf O O O O Hf Hf Hf O Hf Hf Hf Hf O O O O O O Hf O O O O Hf Hf O O Hf O Gd Gd O O O O O Gd Gd", "tags": "0100001111100111010100100100001000100110110110111110111110110001001100001121112222212221222111221122212121111112122221121212122112112221121121211111111111", "positions_angstrom": [[1.488, 1.186, 6.976], [4.113, 1.514, 10.057], [5.208, 3.607, 6.32], [2.001, 6.512, 8.541], [0.108, 1.765, 7.671], [2.524, 10.424, 6.75], [8.696, 2.733, 11.066], [6.288, 8.782, 12.129], [5.272, 1.959, 12.671], [0.232, 1.425, 12.002], [7.41, 9.422, 13.046], [10.142, 4.735, 7.971], [2.964, 9.984, 8.269], [8.883, 7.946, 10.616], [4.065, 9.525, 10.328], [6.276, 7.162, 12.224], [0.076, 7.246, 5.177], [7.647, 0.312, 16.958], [6.92, 10.474, 6.189], [4.836, 9.231, 12.7], [5.449, 0.636, 6.523], [6.545, 5.991, 6.462], [3.492, 6.47, 15.389], [3.738, 6.014, 6.185], [5.057, 3.62, 7.937], [6.723, 4.005, 10.028], [7.717, 6.801, 5.706], [5.443, 2.107, 5.844], [2.614, 6.814, 5.353], [1.752, 9.341, 5.819], [2.321, 7.237, 9.9], [5.653, 4.68, 9.0], [9.348, 0.839, 7.162], [1.266, 7.563, 7.545], [7.025, 5.485, 14.206], [9.539, 5.99, 7.15], [3.376, 6.123, 7.77], [2.316, 8.516, 12.128], [8.284, 4.164, 10.401], [9.103, 8.836, 6.292], [3.514, 9.576, 11.849], [0.087, 1.764, 9.305], [10.342, 3.314, 7.19], [8.932, 0.125, 10.495], [3.956, 4.783, 11.534], [9.23, 7.217, 6.106], [4.004, 1.863, 11.648], [5.82, 6.121, 13.369], [4.475, 5.127, 10.033], [9.082, 4.423, 9.083], [9.798, 1.476, 10.729], [4.172, 0.146, 9.148], [1.949, 7.075, 11.454], [5.24, 4.806, 12.559], [8.537, 5.381, 11.428], [0.429, 6.602, 11.53], [9.323, 6.825, 11.761], [7.96, 9.428, 8.386], [3.276, 3.322, 11.645], [6.642, 9.241, 10.611], [6.523, 4.466, 5.894], [3.907, 4.44, 5.758], [3.986, 0.092, 6.003], [8.152, 9.296, 10.009], [1.427, 7.761, 5.928], [8.323, 10.082, 6.96], [0.489, 5.058, 16.762], [2.917, 5.911, 12.027], [5.176, 6.732, 5.995], [1.083, 5.178, 8.581], [6.45, 5.825, 8.113], [5.37, 0.556, 8.142], [5.739, 4.192, 16.856], [1.94, 7.65, 18.371], [7.514, 4.03, 20.795], [9.394, 4.013, 14.062], [5.753, 9.683, 17.253], [3.855, 0.354, 16.885], [7.515, 7.811, 22.174], [0.52, 6.564, 20.593], [4.015, 4.036, 20.805], [5.766, 5.147, 21.078], [4.013, 7.814, 22.18], [9.24, 5.341, 19.066], [5.765, -0.098, 21.087], [0.515, 4.035, 20.804], [9.265, 1.265, 22.567], [0.558, 10.022, 17.176], [2.264, 1.27, 22.574], [4.015, 2.566, 22.198], [5.765, 1.267, 22.564], [0.514, 6.105, 18.401], [7.663, 6.426, 18.43], [2.363, 5.26, 18.945], [2.265, 8.962, 22.611], [2.265, 3.714, 22.618], [6.046, 3.066, 15.258], [9.276, 2.541, 18.504], [9.261, 3.71, 22.616], [0.518, 9.289, 20.794], [4.007, 1.317, 20.611], [8.418, 1.525, 14.1], [2.263, 6.52, 22.558], [7.176, 8.306, 17.778], [7.513, 1.312, 20.609], [5.731, 5.609, 18.896], [2.325, 2.504, 14.716], [4.346, 8.459, 17.978], [5.77, 10.238, 15.305], [3.844, 6.612, 18.556], [3.937, 3.085, 16.851], [4.003, 6.565, 20.594], [7.639, 1.581, 18.579], [0.517, 7.812, 22.179], [5.767, 8.958, 22.606], [2.265, -0.092, 21.092], [7.515, 9.285, 20.788], [9.542, 7.335, 17.629], [2.551, 5.209, 15.147], [4.013, 9.289, 20.795], [7.689, 10.349, 14.699], [0.515, 2.565, 22.199], [3.845, 1.655, 18.464], [9.266, 6.515, 22.546], [9.143, 9.258, 17.335], [9.265, 5.146, 21.078], [2.264, 5.152, 21.083], [2.432, 9.239, 17.306], [5.72, 0.286, 18.921], [5.768, 3.712, 22.617], [7.466, 5.293, 16.84], [2.392, 0.126, 18.957], [5.763, 6.518, 22.545], [0.517, 1.317, 20.612], [7.515, 2.563, 22.195], [8.997, 9.096, 15.416], [9.219, 0.02, 18.992], [9.264, 8.955, 22.604], [6.039, 2.793, 18.257], [0.418, 1.409, 18.27], [9.266, -0.098, 21.088], [3.111, 0.61, 12.296], [7.513, 6.559, 20.591], [1.949, 3.6, 16.374], [0.437, 2.19, 16.415], [7.29, 3.321, 13.401], [4.347, 1.632, 14.844], [4.406, 5.891, 16.713], [2.062, 2.602, 18.362], [2.812, 7.898, 15.794], [4.65, 6.75, 14.281], [9.16, 7.089, 13.313], [0.103, 2.214, 14.031], [9.123, 5.856, 15.085]]}, "run_times": ["melt and quench of 2 cells with the learned potential PET-MAD, 64 runs (154 atoms): 1,945 to 4,539 s each on 4 vCPUs (AMD EPYC, Intel Xeon).", "r²SCAN relaxation in VASP, 128 runs (154 atoms): 628 to 22,147 s each on 16 vCPUs (AMD EPYC, Intel Xeon).", "HSE06 single point in VASP, 4 runs (154 atoms): 990 to 1,889 s each on 16 vCPUs (AMD EPYC)."]}